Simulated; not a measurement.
{"formula": "SrLa2Ni4Ga2", "space_group": "C2/m", "property": "Bader charges", "method": {"name": "r²SCAN, with Bader's analysis of the density", "program": "our DFT code", "known_error": "In our tests on over 100 crystals, our DFT code's and VASP's mean charges of an element differed by 0.01 e in the median, and by about 0.3 e at most, in perchlorates, where our DFT code's match a calculation with all the electrons."}, "notes": ["Sites are numbered by element in the order of the structure's list, and are given only where an element's atoms differ by 0.05 e or more.", "A Bader charge is not an oxidation state: in a salt it's usually smaller, and in an alloy it also counts how the atoms share the space.", "Our own script averages the atoms' charges, and gives any maximum of the density on a bond between two like atoms of a non-metal or metalloid to those atoms.", "Electrons between the atoms, as in an electride, count as an atom's unless the density has a maximum there."], "values": {"mean_charges_e": {"Sr": 1.29, "La": 1.21, "Ni": -0.75, "Ga": -0.37}, "charges_of_unlike_sites_e": {"Ni1": -0.86, "Ni2": -0.63}, "mean_basin_volumes_Å3": {"Sr": 19.4, "La": 23.7, "Ni": 18.0, "Ga": 19.8}}, "structure": {"cell": {"a": 10.611, "b": 4.175, "c": 8.191, "beta": 100.01}, "sites": [["Sr", "2a", 0, 0, 0], ["La", "4i", 0.3821, 0, 0.6195], ["Ni", "4i", 0.0924, 0, 0.6349], ["Ni", "4i", 0.2551, 0, 0.9106], ["Ga", "4i", 0.3176, 0, 0.2123]], "relaxed_in": "r²SCAN", "starting_structure": "a calculated one from the Open Quantum Materials Database"}, "ground_state": {"method": "r²SCAN", "program": "our DFT code", "energy_above_hull_meV_per_atom": 32, "magnetic_order": "none"}, "run_times": {"this_property": ["Our DFT code, r²SCAN single point with Bader charges (9 atoms, 480 k-points): 18 s on 16 vCPUs (AMD EPYC)."]}}